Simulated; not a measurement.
{"series": "H between the atoms in AlAs, at each charge, as a scatterer of heat", "what_changes": "the charge", "about": "These values are gathered from the members' own records, and the series may have further members that aren't given here. A pair of members is compared in the methods that have both. The methods disagree on it if two put it in opposite orders, each by more than any stated margin, and it's otherwise too close to tell if one is within that margin. Signs are counted likewise. A percentage is null where the mean size is within the margin. Agreement between methods doesn't show that they're right.", "quantities": [{"quantity": "the thermal resistivity that 1e20 defects per cm³ add at 300 K, in m K/kW", "methods_and_checks": ["Each value is from VASP's force constants in that method, our T-matrix for one defect, and phono3py's Boltzmann equation, with our own sum over the three lowest branches. HSE06 and PBEsol take part of their force constants from r²SCAN, so the three aren't independent. Scattering by free carriers is left out, and for dopants that give them the measured added resistivity is typically four times r²SCAN's. For other impurities r²SCAN's is typically off by a factor of 1.6, either way. Both missed our pass mark of 1.5. Defects nearly always lower the conductivity, so the tally of signs says little here."], "members": [{"member": "a charge of +1", "note": "It's rough in every method, for a reason that its own record gives.", "r²SCAN": 18.6, "HSE06": 19.9, "PBEsol": 34.2}, {"member": "a charge of −1", "r²SCAN": 12.5, "HSE06": 14.4, "PBEsol": 16.8}], "agreement": {"all methods": {"on_each_member's_sign": {"agree": 2, "disagree": 0}, "on_each_pair's_order": {"agree": 1, "disagree": 0}}, "HSE06 against r²SCAN": {"on_each_member's_sign": {"agree": 2, "disagree": 0}, "on_each_pair's_order": {"agree": 1, "disagree": 0}, "mean_difference": 1.6, "mean_absolute_difference_as_percent_of_the_mean_size": 10.3, "mean_absolute_difference_in_changes_between_members_as_percent_of_their_mean_size": 9.8}, "PBEsol against r²SCAN": {"on_each_member's_sign": {"agree": 2, "disagree": 0}, "on_each_pair's_order": {"agree": 1, "disagree": 0}, "mean_difference": 9.95, "mean_absolute_difference_as_percent_of_the_mean_size": 64.0, "mean_absolute_difference_in_changes_between_members_as_percent_of_their_mean_size": 185.2}}}, {"quantity": "the fall in the conductivity, as a mean over directions, at 300 K with 1e20 defects per cm³, in per cent", "methods_and_checks": ["Each value is from VASP's force constants in that method, our T-matrix for one defect, and phono3py's Boltzmann equation, with our own sum over the three lowest branches. HSE06 and PBEsol take part of their force constants from r²SCAN, so the three aren't independent. Scattering by free carriers is left out, and for dopants that give them the measured added resistivity is typically four times r²SCAN's. For other impurities r²SCAN's is typically off by a factor of 1.6, either way. Both missed our pass mark of 1.5. Defects nearly always lower the conductivity, so the tally of signs says little here."], "members": [{"member": "a charge of +1", "note": "It's rough in every method, for a reason that its own record gives.", "r²SCAN": 65.0, "HSE06": 66.4, "PBEsol": 70.7}, {"member": "a charge of −1", "r²SCAN": 55.5, "HSE06": 59.0, "PBEsol": 54.3}], "agreement": {"margin": 1.0, "all methods": {"on_each_member's_sign": {"agree": 2, "disagree": 0}, "on_each_pair's_order": {"agree": 1, "disagree": 0}}, "HSE06 against r²SCAN": {"on_each_member's_sign": {"agree": 2, "disagree": 0}, "on_each_pair's_order": {"agree": 1, "disagree": 0}, "mean_difference": 2.45, "mean_absolute_difference_as_percent_of_the_mean_size": 4.1, "mean_absolute_difference_in_changes_between_members_as_percent_of_their_mean_size": 22.1}, "PBEsol against r²SCAN": {"on_each_member's_sign": {"agree": 2, "disagree": 0}, "on_each_pair's_order": {"agree": 1, "disagree": 0}, "mean_difference": 2.25, "mean_absolute_difference_as_percent_of_the_mean_size": 5.7, "mean_absolute_difference_in_changes_between_members_as_percent_of_their_mean_size": 72.6}}}]}